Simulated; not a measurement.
{"formula": "CoMoO3(SeO3)·H2O", "space_group": "P-1", "property": "altermagnetism and spin splitting", "method": {"name": "r²SCAN+U (U = 2.3 eV on Co and 2.7 eV on Mo)", "program": "dft", "known_error": "Its classing of a given order agreed with a second analysis for all 137 antiferromagnets in our tests, so it is as sure as the calculated order and structure."}, "notes": ["The remaining notes are on the crystal's structure and ground state.", "In our tests on oxides, the gap in r²SCAN with a U missed measured ones by 0.5 eV on average, and was about as often too wide as too narrow.", "r²SCAN+U can choose the wrong magnetic order, or give one to a crystal that really has none."], "structure": {"cell": {"a": 4.973, "b": 6.623, "c": 8.876, "alpha": 91.04, "beta": 97.75, "gamma": 110.07}, "sites": [["Co", "1a", 0, 0, 0], ["Co", "1h", 0.5, 0.5, 0.5], ["Mo", "2i", 0.2056, 0.9052, 0.6056], ["H", "2i", 0.384, 0.3644, 0.1366], ["H", "2i", 0.4624, 0.7411, 0.9809], ["Se", "2i", 0.1405, 0.6885, 0.2415], ["O", "2i", 0.1459, 0.9583, 0.7864], ["O", "2i", 0.1636, 0.1897, 0.5104], ["O", "2i", 0.2152, 0.7838, 0.0735], ["O", "2i", 0.2688, 0.6619, 0.6048], ["O", "2i", 0.3341, 0.5261, 0.2776], ["O", "2i", 0.3572, 0.2559, 0.0541], ["O", "2i", 0.3677, 0.9145, 0.3712]], "relaxed_in": "r²SCAN+U (U = 2.3 eV on Co and 2.7 eV on Mo)", "starting_structure": "a calculated one from the Materials Project"}, "values": {"is_altermagnet": false, "largest_spin_moment_within_a_sphere_μB": 2.62}, "ground_state": {"method": "r²SCAN+U", "program": "dft", "energy_above_hull_meV_per_atom": 0, "magnetic_order": "antiferromagnetic"}, "notes_on_the_results": {"notes": ["In the calculated order, spins are parallel out to 5.26 Å, and opposed in all of the Co1–Co2 pairs at 5.89 Å and in all at 6.33 Å. An element's sites are numbered as they come in the structure. The real crystal's pattern can be another.", "It isn't an altermagnet, since a translation takes one spin's atoms to the other's, which makes the two spins' bands the same at every k-point. None of the orders that were searched is one."]}}